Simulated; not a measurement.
{"formula": "SrAgW2O8", "space_group": "P-1", "property": "phonon spectrum", "method": {"name": "harmonic phonons by finite displacements in r²SCAN", "program": "Our DFT code for the forces and phonopy 4.13 for the interpolation, with our own scripts for the force constants and sums", "known_error": "In our tests of r²SCAN, 11 of 136 crystals with a measured structure had an imaginary mode, and in 7 crystals whose lowest mode was at 20i to 73i cm⁻¹, VASP's lay within 9 cm⁻¹ of it."}, "notes": ["The force constants are from frozen waves at 8 distinct wavevectors, on a superlattice that is at least 9 Å across.", "The LO–TO splitting is from Born charges and ε∞ found by perturbation theory in our DFT code with PBEsol+U, on the crystal as relaxed in PBEsol+U, with a U of 5 eV on Ag and 6.2 eV on W, so the longitudinal modes and the highest frequency are less sure than the rest.", "The optical frequencies at Γ are without the shift of the longitudinal modes.", "The zone's boundary is listed only where a wave doubles the cell.", "The dispersion's lines are in the reciprocal axes of the conventional cell, and run from Γ up to the wave that doubles the primitive cell. A point with * is interpolated, which is least sure for the lowest branches, and can make a real mode imaginary. At ζ = 0 the longitudinal modes have their shift for that direction. On a superlattice under 10 Å across, a low mode with * can be off by half or more, as one was in our test of HfVGe. Here the interpolation may well make the lowest modes too soft.", "A negative frequency is an imaginary one.", "Wavevectors q are in the reciprocal axes of the conventional cell.", "The values leave out spin–orbit coupling.", "The remaining notes are on the crystal's structure and ground state.", "r²SCAN can choose the wrong magnetic order, or give one to a crystal that really has none."], "caution": "Some of these results are doubtful; see the notes after them.", "values": {"has_imaginary_modes": true, "most_imaginary_frequency_cm-1": -18, "most_imaginary_at": "q = (1/2, 1/2, 1/2)", "highest_frequency_cm-1": 943, "optical_frequencies_at_gamma_cm-1": [57, 97, 101, 118, 142, 147, 153, 157, 185, 194, 217, 233, 251, 260, 262, 288, 296, 318, 353, 388, 397, 419, 457, 508, 545, 571, 676, 684, 716, 776, 779, 906, 921], "highest_longitudinal_frequency_at_gamma_cm-1": 943, "frequencies_at_zone_boundary_cm-1": {"q = (1/2, 1/2, 1/2)": [-18, 61, 73, 84, 95, 116, 124, 127, 150, 164, 176, 183, 187, 200, 215, 260, 260, 277, 280, 310, 339, 342, 393, 396, 444, 460, 518, 538, 601, 659, 704, 720, 796, 797, 912, 913], "q = (0, 1/2, 1/2)": [29, 60, 64, 68, 86, 100, 108, 121, 124, 154, 158, 198, 205, 216, 222, 237, 271, 273, 297, 297, 314, 369, 388, 392, 417, 438, 512, 551, 560, 705, 710, 730, 780, 793, 908, 917], "q = (1/2, 0, 1/2)": [33, 53, 60, 81, 97, 108, 121, 135, 148, 165, 165, 190, 195, 198, 233, 252, 259, 273, 287, 299, 324, 338, 390, 398, 423, 433, 527, 540, 585, 676, 710, 724, 770, 791, 910, 924], "q = (1/2, 0, 0)": [36, 69, 75, 81, 94, 100, 131, 132, 138, 152, 155, 185, 194, 206, 240, 262, 266, 280, 285, 299, 314, 338, 390, 402, 420, 430, 533, 537, 594, 691, 702, 727, 769, 798, 909, 913], "q = (0, 1/2, 0)": [40, 45, 58, 67, 88, 110, 117, 123, 153, 160, 165, 195, 199, 211, 219, 247, 249, 271, 292, 294, 319, 353, 392, 398, 427, 441, 517, 548, 564, 702, 707, 709, 771, 802, 913, 926], "q = (0, 0, 1/2)": [43, 55, 55, 63, 68, 103, 115, 134, 140, 153, 172, 193, 198, 216, 230, 240, 249, 281, 294, 311, 316, 372, 374, 404, 438, 469, 504, 545, 597, 675, 695, 706, 784, 791, 930, 936], "q = (1/2, 1/2, 0)": [51, 66, 75, 88, 93, 95, 128, 128, 157, 159, 169, 175, 179, 197, 243, 251, 255, 266, 289, 314, 334, 337, 393, 407, 421, 459, 519, 540, 609, 653, 708, 711, 794, 808, 911, 921]}, "dispersion_cm-1": {"(ζ, 0, 0)": {"ζ = 0": [0, 0, 0, 58, 97, 101, 119, 142, 153, 154, 157, 187, 193, 218, 233, 251, 262, 262, 288, 315, 318, 353, 388, 397, 420, 462, 508, 545, 641, 676, 691, 716, 776, 782, 906, 921], "ζ = 1/4*": [37, 41, 51, 76, 88, 100, 121, 138, 141, 153, 166, 180, 193, 209, 245, 252, 259, 267, 287, 313, 326, 340, 389, 399, 423, 442, 518, 544, 614, 679, 705, 718, 774, 791, 906, 919], "ζ = 1/2": [36, 69, 75, 81, 94, 100, 131, 132, 138, 152, 155, 185, 194, 206, 240, 262, 266, 280, 285, 299, 314, 338, 390, 402, 420, 430, 533, 537, 594, 691, 702, 727, 769, 798, 909, 913]}, "(0, ζ, 0)": {"ζ = 0": [0, 0, 0, 57, 97, 101, 121, 142, 150, 153, 157, 185, 193, 217, 233, 256, 261, 262, 288, 303, 318, 353, 388, 397, 420, 473, 508, 545, 582, 676, 696, 716, 776, 802, 910, 921], "ζ = 1/4*": [30, 36, 51, 70, 80, 94, 123, 133, 148, 155, 161, 189, 199, 211, 234, 244, 257, 269, 290, 298, 319, 353, 388, 398, 429, 453, 513, 547, 570, 693, 700, 713, 774, 802, 910, 926], "ζ = 1/2": [40, 45, 58, 67, 88, 110, 117, 123, 153, 160, 165, 195, 199, 211, 219, 247, 249, 271, 292, 294, 319, 353, 392, 398, 427, 441, 517, 548, 564, 702, 707, 709, 771, 802, 913, 926]}, "(0, 0, ζ)": {"ζ = 0": [0, 0, 0, 74, 97, 101, 118, 143, 152, 153, 157, 185, 193, 217, 233, 253, 262, 264, 288, 300, 318, 357, 388, 404, 435, 468, 508, 545, 585, 676, 690, 716, 776, 798, 921, 943], "ζ = 1/4*": [27, 32, 44, 67, 85, 98, 131, 135, 141, 151, 163, 191, 194, 220, 233, 244, 254, 271, 295, 307, 316, 361, 384, 404, 436, 468, 507, 545, 591, 675, 692, 712, 779, 796, 925, 940], "ζ = 1/2": [43, 55, 55, 63, 68, 103, 115, 134, 140, 153, 172, 193, 198, 216, 230, 240, 249, 281, 294, 311, 316, 372, 374, 404, 438, 469, 504, 545, 597, 675, 695, 706, 784, 791, 930, 936]}}, "density_of_states": {"bin_width_cm-1": 50, "percent_of_modes": [4, 11, 10, 11, 7, 10, 6, 6, 6, 1, 6, 2, 1, 3, 5, 5, 1, 0, 6], "percent_imaginary": 0.3}, "mean_frequency_cm-1": null, "zero_point_energy_meV_per_atom": null, "vibrational_entropy_J_per_K_mol_atoms": null, "isochoric_heat_capacity_J_per_K_mol_atoms": null}, "structure": {"cell": {"a": 4.992, "b": 6.269, "c": 6.239, "alpha": 68.28, "beta": 89.06, "gamma": 69.02}, "sites": [["Ag", "1a", 0, 0, 0], ["Sr", "1f", 0.5, 0, 0.5], ["W", "2i", 0.2526, 0.4841, 0.831], ["O", "2i", 0.1312, 0.3187, 0.1751], ["O", "2i", 0.2343, 0.2253, 0.7769], ["O", "2i", 0.2946, 0.6813, 0.5599], ["O", "2i", 0.3541, 0.6919, -0.0003]], "relaxed_in": "r²SCAN", "starting_structure": "a calculated one from the Alexandria database"}, "ground_state": {"method": "r²SCAN", "program": "our DFT code", "energy_above_hull_meV_per_atom": 41, "magnetic_order": "antiferromagnetic"}, "notes_on_the_results": {"notes": ["There are imaginary modes at 1 of the 8 wavevectors that were calculated. The lowest calculated mode is 18i cm⁻¹ at q = (1/2, 1/2, 1/2). It has 38% of its kinetic energy on Sr, 30% on W and 27% on O. So the crystal would probably distort at 0 K, unless zero-point motion prevents it. Heat can make such a structure stable, which harmonic phonons can't show. The interpolation between the waves goes down to 33i cm⁻¹, which may be its own error.", "The sums over the modes don't count as values, since they need every mode to be real. With every imaginary mode, which is 0.3% of all, taken as a real one of the same size, the sums over the zone give a mean frequency of 356 cm⁻¹, a zero-point energy of 66.3 meV per atom, and at 298 K an entropy of 23.0 and a heat capacity of 19.0 J/(K·mol of atoms). The lowest gap in the spectrum runs from 409 to 417 cm⁻¹.", "The forces are those of its calculated antiferromagnetic order at 0 K.", "The remaining notes are on the crystal's structure and ground state.", "Without a U, the gap in r²SCAN of a compound with moments on an open d shell can be several times too narrow."]}, "run_times": {"this_property": ["Our DFT code, r²SCAN single point, 178 runs (spin-polarised): from 50 s (24 atoms, 192 k-points) to 4.0 min (48 atoms, 96 k-points) on 16 vCPUs (AMD EPYC), summing to 6.0 h.", "Our DFT code, PBEsol+U single point, 4 runs (24 atoms, spin-polarised): from 10 s (32 k-points) to 23 s (144 k-points) on 16 vCPUs (AMD EPYC), summing to 66 s.", "Our DFT code, PBEsol+U single point, 2 runs (24 atoms, 18 k-points, spin-polarised, light settings): 14 to 19 s each on 4 vCPUs (AMD EPYC).", "Our DFT code, PBEsol+U search for the lowest filling of the orbitals, 2 runs (24 atoms, 12 k-points, spin-polarised, light settings): 16 to 17 s each on 4 vCPUs (AMD EPYC).", "Our DFT code, PBEsol+U relaxation (24 atoms, 75 k-points, spin-polarised, 8 steps): 31 s on 16 vCPUs (AMD EPYC).", "Our DFT code, PBEsol+U single point with band energies, 2 runs (24 atoms, 120 k-points, spin-polarised): 27 s (bands at 60 k-points) and 43 s (bands at 230 k-points) on 16 vCPUs (AMD EPYC).", "Our DFT code, PBEsol+U DFPT permittivity and Born charges with their ground state (24 atoms, 120 k-points, 168-point k-mesh for the density and further k-points of its own for the field's response, spin-polarised): 4.8 min on 32 vCPUs (AMD EPYC).", "phonopy, phonon spectrum and thermal properties from given force constants (12 atoms): 15 s on 4 vCPUs (Intel Xeon).", "phonopy, phonon density of states from given force constants (12 atoms): 7 s on 4 vCPUs (Intel Xeon).", "phonopy, phonon dispersion from given force constants (12 atoms): 1 s on 4 vCPUs (Intel Xeon).", "Together these used 100 vCPU-hours."]}}